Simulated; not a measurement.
{"formula": "CsHIF", "space_group": "Cm", "property": "effective masses", "method": {"name": "r²SCAN+rVV10 without spin–orbit coupling or phonons, as the bare bands' conductivity masses, averaged over each edge's carriers at 300 K", "program": "The DFT code and BoltzTraP2 26.3.1", "known_error": "We have no test on bands as narrow as its holes', whose masses depend strongly on the functional, and whose real carriers often hop as small polarons, while in our tests the electrons' masses of 12 semiconductors were 8% off HSE06's."}, "notes": ["A carrier's mass is the harmonic mean over directions.", "The distance to the next band is the least at one k-point, among the states within 0.1 eV of the edge.", "Spin–orbit coupling on its heavy atoms can change the masses markedly.", "The remaining notes are on the crystal's structure and ground state.", "The gap of a halide in r²SCAN+rVV10 is typically 25 to 35% too narrow, by our tests.", "With spin–orbit coupling a gap in r²SCAN+rVV10 is usually too narrow, so it needn't be nearer the real one than the gap without."], "structure": {"cell": {"a": 8.419, "b": 5.62, "c": 5.076, "beta": 90.26}, "sites": [["Cs", "2a", 0, 0, 0], ["H", "2a", 0.4226, 0, 0.2653], ["I", "2a", 0.6445, 0, 0.5206], ["F", "2a", 0.3477, 0, 0.1202]], "relaxed_in": "r²SCAN+rVV10", "starting_structure": "a calculated one from the Alexandria database"}, "values": {"electron_mass_mₑ": 0.38, "electron_masses_by_direction_mₑ": {"at 13° from the normal to the bc plane": 0.34, "along b": 0.37, "at 13° from c": 0.43}, "electron_density_of_states_mass_mₑ": 0.37, "effective_density_of_conduction_states_at_300_K_per_cm3": 5.7e+18, "conduction_bottom_at": "Γ", "distance_to_the_next_conduction_band_eV": 0.69, "hole_mass_mₑ": 3.0, "hole_masses_by_direction_mₑ": {"at 12° from c": 1.8, "at 12° from the normal to the bc plane": 4.5, "along b": 4.7}, "hole_density_of_states_mass_mₑ": 3.2, "effective_density_of_valence_states_at_300_K_per_cm3": 1.4e+20, "valence_top_at": "Γ", "distance_to_the_next_valence_band_eV": 0.04}, "ground_state": {"method": "r²SCAN+rVV10", "program": "dft", "energy_above_hull_meV_per_atom": 5, "magnetic_order": "none"}, "run_times": {"this_property": ["r²SCAN+rVV10 single point with band energies, 3 runs (4 atoms, 72 k-points): from 11 s (bands at 190 k-points) to 18 s (bands at 281 k-points) on 4 vCPUs (Intel Xeon), summing to 41 s.", "r²SCAN+rVV10 single point with band energies, 2 runs (4 atoms, 72 k-points, bands at 320 k-points): 7 to 9 s each on 16 vCPUs (Intel Xeon).", "BoltzTraP2, band interpolation and Boltzmann transport (4 atoms, 4 bands, 576 irreducible k-points): 7 s on 4 vCPUs (AMD EPYC).", "Together these used 7.5 vCPU-minutes."]}}